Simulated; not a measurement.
{"formula": "CdZnTe2", "space_group": "Cm", "property": "point defect", "of": {"defect": "Li on Cd's site", "site": ["Cd", "2a", 0.2414, 0, 0.9093]}, "method": {"name": "r²SCAN+rVV10 supercell at one k-point, searched from several starting structures in PBEsol, corrected for its size, and set against HSE06's band edges", "program": "VASP 6.6.1, with our DFT code for the band edges and the permittivity, and pydefect 0.10.1 for the correction", "known_error": "Twenty-four acceptors' levels were 0.26 eV from measured ones on average, and mostly too deep; formation energies were 0.5 eV off for Schottky and Frenkel pairs, nearly all in halides, and a like calculation of neutral oxygen vacancies was 0.8 eV off."}, "notes": ["Only the nearest neighbours are listed, so longer bonds may be left out.", "The remaining notes are on the crystal's structure and ground state.", "The gap in r²SCAN+rVV10 is typically 20 to 30% too narrow, by our tests.", "With spin–orbit coupling a gap in r²SCAN+rVV10 is usually too narrow, so it needn't be nearer the real one than the gap without."], "caution": "Some of these results are doubtful; see the notes after them.", "structure": {"cell": {"a": 16.469, "b": 4.433, "c": 7.714, "beta": 117.39}, "sites": [["Cd", "2a", 0, 0, 0], ["Cd", "2a", 0.2414, 0, 0.9093], ["Zn", "2a", 0.4921, 0, 0.4873], ["Zn", "2a", 0.7496, 0, 0.4172], ["Te", "2a", 0.0501, 0, 0.6985], ["Te", "2a", 0.3097, 0, 0.3185], ["Te", "2a", 0.5676, 0, 0.248], ["Te", "2a", 0.8088, 0, 0.7966]], "relaxed_in": "r²SCAN+rVV10", "starting_structure": "a calculated one from the Alexandria database"}, "values": {"host_band_gap_eV": 1.84, "stable_charges": [0, -1], "transition_levels": [{"charges": "0/-1", "above_valence_band_eV": 0.07, "below_conduction_band_eV": 1.77, "kind": "shallow acceptor"}], "formation_energy_with_fermi_level_at_valence_band_top_eV": {"0": 0.77, "-1": 0.83}, "formation_energy_with_fermi_level_in_mid_gap_eV": -0.09, "growth_for_these_energies": {"favours_the_defect": "most", "chemical_potentials_from_elements_at_0_K_eV": {"Li": -1.77, "Cd": -1.03}, "in_equilibrium_with": ["the phases into which the crystal would decompose, in its place", "elemental Te", "solid CdTe from the Materials Project", "solid Li₂Te from the Materials Project"]}}, "ground_state": {"method": "r²SCAN+rVV10", "program": "our DFT code", "energy_above_hull_meV_per_atom": 19, "magnetic_order": "none"}, "notes_on_the_results": {"notes": ["Charges from +1 to −1 were calculated, in a supercell of 48 atoms whose images lie 10.6 Å apart. There, at one mean-value k-point, away from Γ, VASP relaxed nine defect structures with PBEsol, and then, with r²SCAN+rVV10, the best at each charge that the defect held. A relaxation stops, often at its first step in the second functional, once it is predicted to gain under 4 meV more in the first or 8 meV in the second, and that gain is counted. One that runs out of steps may have up to 50 meV left. The size correction (after Kumagai and Oba) uses a static permittivity of 10.0 to 10.6 by axis. Of two sites it is on the one that is lowest at a charge of −1, by 0.01 eV in PBEsol. Its other charges were started only there, and on another site its levels may differ.", "Aligned by the mean electrostatic potential, HSE06's valence-band top lies 0.23 eV below r²SCAN+rVV10's, and its conduction-band bottom 0.21 eV above r²SCAN+rVV10's, whose gap is 1.40 eV with the supercell's settings. These values leave out spin–orbit coupling, which narrows the ground state's gap by 0.25 eV. Unless it is said below, a deep level stays put while those edges move, so its depth changes by that edge's shift.", "The level (0/−1) is shallow: no deeper state of its hole was found by a search that began in PBEsol, and a hydrogen-like model with a calculated band mass of 0.51 free-electron masses binds it by roughly 0.066 eV.", "At a charge of −1, it has 4 Te at 2.68 to 2.73 Å, where Cd had 4 Te at 2.79 to 2.82 Å.", "These energies put the crystal 19 meV per atom above its competing phases of other formulas, which is within the functional's error, so it is taken as level with them, which narrows the chemical potentials' range or fixes them.", "With the Fermi level at the valence-band top, the formation energy is 1.20 eV at a charge of +1. By these runs that charge is never stable, and in a larger cell the defect may not keep it.", "With the Fermi level less than 1.01 eV below the conduction-band bottom its energy is below zero, so it would form until it had pushed the Fermi level back.", "The remaining notes are on the crystal's structure and ground state.", "Another structure of this formula, one from the Materials Project in space group I-42d, lies 15 meV per atom below the crystal."]}, "run_times": {"this_property": ["Our DFT code, r²SCAN single point, 2 runs (8 atoms): 11 s (45 k-points) and 26 s (160 k-points) on 4 vCPUs (AMD EPYC).", "Our DFT code, r²SCAN single point with band energies, 2 runs (8 atoms, 45 k-points): 12 s (bands at 5 k-points) and 32 s (bands at 92 k-points) on 4 vCPUs (AMD EPYC).", "Our DFT code, HSE06 single point (8 atoms, 72 k-points): 2.5 min on 16 vCPUs (AMD EPYC).", "Our DFT code, r²SCAN single point with band energies (8 atoms, 80 k-points, bands at 4 k-points): 19 s on 4 vCPUs (AMD EPYC).", "Our DFT code, r²SCAN DFPT Γ-point phonons, permittivity and Born charges with their ground state (8 atoms, 96 k-points, 450-point k-mesh for the density and further k-points of its own for the field's response): 2.1 min on 16 vCPUs (AMD EPYC).", "pydefect, finite-size charge corrections, 12 runs: 2 to 3 s each on 4 vCPUs (AMD EPYC), summing to 29 s.", "Its runs, timed or not, include those on the perfect crystal, and any on an element, but not those behind its hull of competing phases."]}}